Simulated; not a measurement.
{"formula": "MoPt5Zn4", "space_group": "P4/mmm", "property": "Bader charges", "method": {"name": "r²SCAN, with Bader's analysis of the density", "program": "our DFT code", "known_error": "In our tests on over 100 crystals, our DFT code's and VASP's mean charges of an element differed by 0.01 e in the median, and by about 0.3 e at most, in perchlorates, where our DFT code's match a calculation with all the electrons."}, "notes": ["Sites are numbered by element in the order of the structure's list, and are given only where an element's atoms differ by 0.05 e or more.", "A Bader charge is not an oxidation state: in a salt it's usually smaller, and in an alloy it also counts how the atoms share the space.", "Our own script averages the atoms' charges, and gives any maximum of the density on a bond between two like atoms of a non-metal or metalloid to those atoms.", "Electrons between the atoms, as in an electride, count as an atom's unless the density has a maximum there.", "The values leave out spin–orbit coupling."], "values": {"mean_charges_e": {"Mo": 0.94, "Pt": -0.7, "Zn": 0.64}, "charges_of_unlike_sites_e": {"Pt1": -0.66, "Pt2": -0.75, "Pt3": -0.67}, "mean_basin_volumes_Å3": {"Mo": 13.0, "Pt": 17.9, "Zn": 10.2}}, "structure": {"cell": {"a": 2.803, "c": 18.283}, "sites": [["Mo", "1a", 0, 0, 0], ["Pt", "1d", 0.5, 0.5, 0.5], ["Pt", "2h", 0.5, 0.5, 0.1054], ["Pt", "2h", 0.5, 0.5, 0.3046], ["Zn", "2g", 0, 0, 0.2071], ["Zn", "2g", 0, 0, 0.4023]], "relaxed_in": "r²SCAN", "starting_structure": "a calculated one from the Alexandria database"}, "ground_state": {"method": "r²SCAN", "program": "our DFT code", "energy_above_hull_meV_per_atom": 14, "magnetic_order": "none"}, "run_times": {"this_property": ["Our DFT code, r²SCAN single point with Bader charges (10 atoms, 648 k-points): 31 s on 4 vCPUs (AMD EPYC)."]}}